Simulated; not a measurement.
{"formula": "Mg2SiO4", "space_group": "Fd-3m", "property": "point defect", "of": {"defect": "interstitial Si"}, "method": {"name": "r²SCAN supercell at one k-point, searched from several starting structures in PBEsol, relaxed in VASP, given its energies by single points in our DFT code, corrected for its size, and set against HSE06's band edges", "program": "VASP 6.6.1 for the supercells' structures, with our DFT code for their energies, our DFT code for the band edges and the permittivity, and pydefect 0.10.1 for the correction", "known_error": "This sort of defect wasn't checked systematically, but donors' levels deeper than 0.1 eV were 0.4 eV from measured ones on average, and anion vacancies' 0.6 eV; formation energies were 0.5 eV off for Schottky and Frenkel pairs, nearly all in halides, and a like calculation of neutral oxygen vacancies was 0.8 eV off. All those tests but the oxygen vacancies' had VASP's energies for the supercells, and not our DFT code's. The cells weren't relaxed again in our DFT code, which would usually change the energies only slightly. A capture's relaxation and emission peak are more sensitive to that."}, "notes": ["The remaining notes are on the crystal's structure and ground state.", "A real form can lie above another if it is made at high pressure or temperature. DFT can also misrank two forms, as r²SCAN puts rutile above anatase, and hcp Co above bcc.", "The gap in r²SCAN is typically 20 to 30% too narrow, by our tests."], "caution": "Some of these results are doubtful; see the notes after them.", "values": {"host_band_gap_eV": 6.98, "stable_charges": [4, 2, 1, 0], "further_charges_may_be_stable": true, "transition_levels": [{"charges": "+4/+2", "above_valence_band_eV": 3.09, "below_conduction_band_eV": 3.89}, {"charges": "+2/+1", "above_valence_band_eV": 4.31, "below_conduction_band_eV": 2.67}, {"charges": "+1/0", "above_valence_band_eV": 5.1, "below_conduction_band_eV": 1.88}], "formation_energy_with_fermi_level_at_valence_band_top_eV": {"+4": -8.08, "+2": -1.89, "+1": 2.42, "0": 7.52}, "formation_energy_with_fermi_level_in_mid_gap_eV": 5.09, "growth_for_these_energies": {"favours_the_defect": "most", "chemical_potentials_from_elements_at_0_K_eV": {"Si": 0.0}, "in_equilibrium_with": ["the phases into which the crystal would decompose, in its place", "elemental Si"]}, "opposite_growth": {"chemical_potentials_from_elements_at_0_K_eV": {"Si": -7.13}, "in_equilibrium_with": ["the phases into which the crystal would decompose, in its place", "O₂ gas at 1000 K and 1 bar", "solid Mg₁₄Si₅O₂₄", "solid MgSiO₃ from the Materials Project"], "adds_to_formation_energy_eV": 7.13}, "unpaired_electrons": {"+4": 0, "+2": 0, "+1": 1, "0": 0}, "capture_of_a_carrier": {"charge_before": 1, "captures": "hole", "zero_phonon_line_eV": 4.31, "relaxation_energy_eV": null, "mean_phonon_energy_meV": null, "huang_rhys_factor": null, "classical_barrier_to_nonradiative_capture_eV": null, "emission_peak_if_radiative_eV": null, "emission_width_at_300_K_eV": null}}, "structure": {"origin_choice": 2, "cell": {"a": 8.061}, "sites": [["Mg", "16c", 0, 0, 0], ["Si", "8b", 0.375, 0.375, 0.375], ["O", "32e", 0.2558, 0.2558, 0.2558]], "relaxed_in": "r²SCAN", "starting_structure": "a calculated one from the Materials Project"}, "ground_state": {"method": "r²SCAN", "program": "our DFT code", "energy_above_hull_meV_per_atom": 55, "magnetic_order": "none"}, "notes_on_the_results": {"notes": ["Charges from +4 to 0 were calculated, in a supercell of 84 atoms whose images lie 9.9 Å apart. There, at one mean-value k-point, away from Γ, VASP relaxed 19 defect structures with PBEsol, and then, with r²SCAN, the best at each charge that the defect held. A relaxation stops, often at its first step in the second functional, once it is predicted to gain under 4 meV more in the first or 8 meV in the second, and that gain is counted. One that runs out of steps may have up to 50 meV left. The size correction (after Kumagai and Oba) uses a static permittivity of 7.5.", "Aligned by the mean electrostatic potential, HSE06's valence-band top lies 0.89 eV below r²SCAN's, and its conduction-band bottom 0.13 eV above r²SCAN's, whose gap is 5.95 eV with the supercell's settings. Unless it is said below, a deep level stays put while those edges move, so its depth changes by that edge's shift.", "The formation energies and levels are from single points in our DFT code with r²SCAN, at the same k-point, on the structures that VASP relaxed: the perfect cell's and the defect's at charges of +4, +3, +2, +1 and 0. The elements' energies are our DFT code's too, as the chemical potentials are. The structures, the spins, the orbitals that decide which states count and the relaxation that follows a capture are VASP's. So are r²SCAN's own gap and band edges above, and the energy by which the perfect crystal traps a carrier, which therefore compares only roughly with the energies here.", "The level (+4/+2) takes more than one electron at once (negative U), and there the charge +3 lies 1.07 eV higher.", "At a charge of +2, it has 3 O at 1.58 to 1.75 Å, and one O atom has moved 0.9 Å off its site. At a charge of +1, with one unpaired electron and 42% of the atoms' spin on one Si, it has 4 O at 1.67 to 1.88 Å, and one Si atom has moved 0.9 Å away from it. At a charge of +4, it has 5 O at 1.59 to 1.84 Å, and one Si atom has moved 1.3 Å away from it. At a charge of 0, it has 2 O at 1.64 Å, and 2 O atoms have moved 0.8 Å off their sites.", "Lower forms of this crystal don't count as competing phases. So where a listed phase is only such a form with defects in it, as judged by its atoms' distances to their neighbours, its energy is raised by this crystal's height above that form. These energies put the crystal 27 meV per atom above its competing phases of other formulas, which is within the functional's error, so it is taken as level with them, which narrows the chemical potentials' range or fixes them.", "At a charge of +1 the defect can capture a hole from the valence-band top, which frees 4.31 eV. The energy that the atoms then give to phonons is too sensitive to the small forces that were left on the initial structure, so it isn't given, and nor is what follows from it. Any error in HSE06's gap passes into these energies. The hole is taken from its band's edge, though by this method it first traps itself in this crystal, by 0.84 eV, which would lower the zero-phonon line by as much.", "No run was made at a negative charge, since the search stops where PBEsol shows no level of the defect's own for more electrons, so such a state isn't ruled out.", "With the Fermi level at the valence-band top, the formation energy is −3.92 eV at a charge of +3. By these runs that charge is never stable.", "O₂ is taken as no richer than at 1000 K and 1 bar, and all else is at 0 K. With the Fermi level less than 2.02 eV above the valence-band top its energy is below zero, so it would form until it had pushed the Fermi level back.", "The size correction reaches 5.0 eV, so the energy at a charge of +4 and +2 is less sure. Each charge's spin was chosen at a k-point that splits degenerate levels, and in PBEsol unless another came close there, so a higher one may be the true one. Only its likeliest places were calculated, so a lower one may have been missed. Only the nearest neighbours are listed, so longer bonds may be left out. HSE06 often makes so wide a gap too narrow, by a few tenths of an eV or, in the widest, by over 2 eV, so levels may lie further from one edge or both than is given, and one just inside the true gap may be missed. The edges' error also passes into the formation energies of charged states, and of those with a shallow or localised carrier.", "The remaining notes are on the crystal's structure and ground state.", "The crystal lies 55 meV per atom above another structure of this formula, a measured one (COD 9014297) in space group Pnma."]}, "run_times": {"this_property": ["Our DFT code, r²SCAN single point, 7 runs: from 2 s (14 atoms, 4×4×4 k-mesh) to 35 s (85 atoms, 1 k-point, spin-polarised, charged cell) on 4 vCPUs, summing to 2.5 min.", "Our DFT code, HSE06 single point with band energies (14 atoms, 4×4×4 k-mesh, bands at 1 k-point): 18 s on 16 vCPUs (AMD EPYC).", "Our DFT code, r²SCAN single point with band energies (14 atoms, 5×5×5 k-mesh, bands at 4 k-points): 6 s on 4 vCPUs (AMD EPYC).", "Our DFT code, r²SCAN DFPT Γ-point phonons, permittivity and Born charges with their ground state (14 atoms, 4×4×4 k-mesh, further k-points of its own for the field's response): 22 s on 4 vCPUs (AMD EPYC 9R45).", "pydefect, finite-size charge corrections, 20 runs: 2 to 3 s each on 4 vCPUs (AMD EPYC), summing to 45 s.", "Its runs, timed or not, include those on the perfect crystal, and any on an element, but not those behind its hull of competing phases."]}}